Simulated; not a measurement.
{"formula": "C10H6Cl2N2S2", "space_group": "P-1", "property": "effective masses", "method": {"name": "r²SCAN+rVV10 without spin–orbit coupling or phonons, as the bare bands' conductivity masses, averaged over each edge's carriers at 300 K", "program": "The DFT code and BoltzTraP2 26.3.1"}, "notes": ["A carrier's mass is the harmonic mean over directions.", "The distance to the next band is the least at one k-point, among the states within 0.1 eV of the edge.", "A density-of-states mass gives the effective density of states at 300 K, and can lie under the conductivity mass where a band isn't parabolic.", "Coordinates of k are in the reciprocal axes of the conventional cell.", "The remaining notes are on the crystal's structure and ground state.", "In a crystal of molecules, the gap in r²SCAN+rVV10 was typically 35 to 45% narrower than by G₀W₀ in our tests."], "caution": "Some of these results are doubtful; see the notes after them.", "values": {"electron_mass_mₑ": 1.1, "electron_masses_by_direction_mₑ": {"at 18° from the normal to the ab plane": 0.5, "at 16° from b": 1.6, "at 2° from the normal to the bc plane": 9.2}, "electron_density_of_states_mass_mₑ": 1.7, "effective_density_of_conduction_states_at_300_K_per_cm3": 5.3e+19, "conduction_bottom_at": "zone-boundary point k = (0, 0, 0.5)", "distance_to_the_next_conduction_band_eV": 0.36, "hole_mass_mₑ": 8.0, "hole_masses_by_direction_mₑ": {"at 2° from b": 3.2, "at 22° from a": 25, "at 19° from the normal to the ab plane": 40}, "hole_density_of_states_mass_mₑ": 6.9, "effective_density_of_valence_states_at_300_K_per_cm3": 4.6e+20, "valence_top_at": "zone-boundary point k = (0.5, 0, 0)", "distance_to_the_next_valence_band_eV": 0.19}, "structure": {"cell": {"a": 6.175, "b": 7.241, "c": 12.354, "alpha": 92.78, "beta": 99.25, "gamma": 99.7}, "sites": [["C", "2i", 0.0782, 0.4712, 0.1072], ["C", "2i", 0.0962, 0.0689, 0.914], ["C", "2i", 0.1211, 0.9001, 0.2652], ["C", "2i", 0.1394, 0.9903, 0.0989], ["C", "2i", 0.1546, 0.5721, 0.9358], ["C", "2i", 0.1672, 0.6541, 0.7671], ["C", "2i", 0.197, 0.8689, 0.3816], ["C", "2i", 0.2348, 0.5432, 0.0445], ["C", "2i", 0.2373, 0.0624, 0.0122], ["C", "2i", 0.2645, 0.7201, 0.671], ["H", "2i", 0.0721, 0.7763, 0.4159], ["H", "2i", 0.1572, 0.7966, 0.6188], ["H", "2i", 0.3541, 0.8174, 0.3919], ["H", "2i", 0.4117, 0.5735, 0.0772], ["H", "2i", 0.4151, 0.1142, 0.0249], ["H", "2i", 0.4296, 0.8046, 0.6981], ["N", "2i", 0.2552, 0.9688, 0.2008], ["N", "2i", 0.2865, 0.6417, 0.8621], ["S", "2i", 0.1214, 0.4175, 0.2429], ["S", "2i", 0.1631, 0.1464, 0.7912], ["Cl", "2i", 0.2535, 0.092, 0.4643], ["Cl", "2i", 0.2995, 0.5211, 0.5841]], "relaxed_in": "r²SCAN+rVV10", "starting_structure": "a measured one from the Crystallography Open Database"}, "ground_state": {"method": "r²SCAN+rVV10", "program": "dft", "energy_above_hull_meV_per_atom": 277, "magnetic_order": "none"}, "notes_on_the_results": {"on_the_method": {"known_error": "We have no test on crystals of molecules or on bands as narrow as its holes', whose masses depend strongly on the functional, and whose real carriers often hop as small polarons."}}, "run_times": {"this_property": ["r²SCAN+rVV10 single point with band energies, 5 runs (44 atoms, 24 k-points): from 17 s (bands at 58 k-points) to 43 s (bands at 320 k-points) on 16 vCPUs, summing to 2.7 min.", "BoltzTraP2, band interpolation and Boltzmann transport (44 atoms, 6 bands, 586 irreducible k-points): 9 s on 4 vCPUs (AMD EPYC).", "Together these used 43 vCPU-minutes."]}}